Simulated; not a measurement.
{"formula": "MnPaBr6", "space_group": "R-3", "property": "effective masses", "method": {"name": "r²SCAN+U+rVV10 without spin–orbit coupling or phonons, as the bare bands' conductivity masses, averaged over each edge's carriers at 300 K", "program": "The DFT code and BoltzTraP2 26.3.1"}, "notes": ["A carrier's mass is the harmonic mean over directions.", "The distance to the next band is the least at one k-point, among the states within 0.1 eV of the edge.", "A density-of-states mass is that of one band with both spins which would hold as many carriers.", "The moments are held in their order, which a real crystal may have lost at 300 K. Another order, even of nearly the same energy, can halve or double a heavy mass.", "Values are capped at 50 mₑ. A heavier mass is only rough, and the interpolation's noise can make it far too light.", "These masses can depend strongly on the U, and with the same U two codes differed by a quarter in one of our tests. Real carriers in such a crystal may hop as small polarons, which are left out.", "In reality an actinide's 5f bands are much changed by spin–orbit coupling and by correlation, which are left out, so the figures for any edge that is made of them are only a rough guide.", "Coordinates of k are in the reciprocal axes of the conventional cell.", "The remaining notes are on the crystal's structure and ground state.", "Few compounds of Pa have been made, so a missing competing phase is likelier than usual.", "A partly filled 5f shell has several states in r²SCAN, and a calculation can end in one that is up to 0.1 eV per atom above the lowest, with another gap and another ranking of the magnetic orders.", "r²SCAN puts the filled 5f levels of protactinium too high and the empty ones too low, so the real gap may be much wider than r²SCAN's, as it was by 1.5 to 2 eV in our tests of three dioxides.", "With spin–orbit coupling a gap in r²SCAN+U+rVV10 is usually too narrow, so it needn't be nearer the real one than the gap without.", "r²SCAN+U+rVV10 can choose the wrong magnetic order, or give one to a crystal that really has none."], "caution": "Some of these results are doubtful; see the notes after them.", "structure": {"cell": {"a": 6.743, "c": 18.872}, "sites": [["Mn", "3a", 0, 0, 0], ["Pa", "3b", 0, 0, 0.5], ["Br", "18f", 0.0082, 0.3358, 0.7477]], "relaxed_in": "r²SCAN+U+rVV10 (U = 1.7 eV on Mn)", "starting_structure": "a calculated one from the Alexandria database"}, "values": {"electron_mass_mₑ": 5.9, "electron_masses_by_direction_mₑ": {"in the ab plane": 7.3, "along c": 4.2}, "electron_density_of_states_mass_mₑ": 4.3, "effective_density_of_conduction_states_at_300_K_per_cm3": 2.2e+20, "conduction_bottom_at": "zone-boundary point k = (0, 0, 1.5)", "distance_to_the_next_conduction_band_of_its_spin_eV": 0.06, "distance_to_the_conduction_bottom_of_the_other_spin_eV": 0.49, "hole_mass_mₑ": "over 50", "hole_masses_by_direction_mₑ": {"in the ab plane": "over 50", "along c": "over 50"}, "hole_density_of_states_mass_mₑ": 26, "effective_density_of_valence_states_at_300_K_per_cm3": 3.4e+21, "valence_top_at": "Γ", "distance_to_the_next_valence_band_of_its_spin_eV": 1.81, "distance_to_the_valence_top_of_the_other_spin_eV": 2.15}, "ground_state": {"method": "r²SCAN+U+rVV10", "program": "dft", "energy_above_hull_meV_per_atom": 36, "magnetic_order": "ferromagnetic"}, "notes_on_the_results": {"notes": ["The valence band comes within 0.02 eV of its top at the zone-boundary point k = (0, 0, 1.5) too.", "Holes, whose edge lies at Γ: 1700 mₑ in the ab plane and 22000 along c, with a harmonic mean of 2400. Their band comes within 0.02 eV of that edge at the zone-boundary point k = (0, 0, 1.5), where the gap counts as direct. Their density-of-states mass, that of one band with both spins which would hold as many carriers as all their valleys do, is 26.2 mₑ. At the edge's own wavevector, the next band of its spin lies 1.94 eV lower. Among the states within 0.1 eV of the edge, that vertical distance falls to about 1.81 eV. The other spin's edge lies about 2.15 eV lower.", "The gap of these bands, 1.10 eV, is well under HSE06's, 3.16, so their edges may be other states than the real ones, or have other shapes.", "The remaining notes are on the crystal's structure and ground state.", "The ground state's moments on protactinium are the spins alone, without the orbital moments that spin–orbit coupling brings. The real moments on protactinium, and their order, may be quite different, or they may vanish."], "on_the_method": {"known_error": "We have no test on magnets or on bands as narrow as its electrons' and holes', whose masses depend strongly on the functional and the U, and whose real carriers often hop as small polarons."}}, "run_times": {"this_property": ["r²SCAN+U+rVV10 single point with band energies, 5 runs (8 atoms, 200 k-points, spin-polarised): from 30 s (bands at 40 k-points) to 83 s (bands at 320 k-points) on 16 vCPUs (Intel Xeon), summing to 4.3 min.", "BoltzTraP2, band interpolation and Boltzmann transport (8 atoms, 6 bands, 267 irreducible k-points): 4 s on 4 vCPUs (AMD EPYC).", "Together these used 69 vCPU-minutes."]}}